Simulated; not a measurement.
{"formula": "Ba8Bi4O17", "space_group": "Cm", "property": "Raman spectrum", "method": {"name": "harmonic modes at Γ, from force constants, Born charges and Raman tensors by perturbation theory in r²SCAN, with Placzek's formula for a powder's areas at 532 nm and 300 K, off resonance", "program": "The DFT code, with our own scripts for the modes, their symmetries and their areas", "known_error": "In our tests on 40 insulators, half of 110 measured Raman lines were met within 1.4%, and nine in ten within 7%; none of those crystals had an imaginary mode at Γ."}, "notes": ["Strongest means of largest area. Widths aren't calculated, and a narrow line may stand taller.", "A mode whose frequency is imaginary or zero has no Raman strength.", "Only a few kinds of bond are examined in naming a mode's motion, so it may also stretch others.", "Polar modes are given at their transverse frequencies, with only the Raman area that is scattered within about 15 cm⁻¹ of those. Their longitudinal and oblique waves scatter at other frequencies, and are left out of the lines, the total and the shares.", "A negative frequency is an imaginary one.", "The vibrations are calculated without spin–orbit coupling, which can shift them with such heavy atoms.", "Stability away from Γ wasn't calculated.", "The remaining notes are on the crystal's structure and ground state.", "The gap in r²SCAN is typically 20 to 30% too narrow, by our tests."], "caution": "Some of these results are doubtful; see the notes after them.", "structure": {"cell": {"a": 19.806, "b": 8.801, "c": 6.284, "beta": 107.25}, "sites": [["Ba", "2a", 0, 0, 0], ["Ba", "2a", 0.3643, 0, 0.3025], ["Ba", "4b", 0.0205, 0.2381, 0.5123], ["Ba", "4b", 0.1906, 0.2364, 0.1719], ["Ba", "4b", 0.3287, 0.2563, 0.7841], ["Bi", "2a", 0.1789, 0, 0.654], ["Bi", "2a", 0.514, 0, 0.0137], ["Bi", "2a", 0.6747, 0, 0.6546], ["Bi", "2a", 0.8414, 0, 0.3322], ["O", "2a", 0.0905, 0, 0.7785], ["O", "2a", 0.1115, 0, 0.3263], ["O", "2a", 0.25, 0, 0.9777], ["O", "2a", 0.2663, 0, 0.5262], ["O", "2a", 0.459, 0, 0.6763], ["O", "2a", 0.5704, 0, 0.3655], ["O", "2a", 0.6081, 0, 0.94], ["O", "2a", 0.7398, 0, 0.4317], ["O", "2a", 0.7791, 0, 0.9841], ["O", "2a", 0.8899, 0, 0.6787], ["O", "2a", 0.9431, 0, 0.3055], ["O", "4b", 0.1758, 0.2428, 0.6555], ["O", "4b", 0.331, 0.2674, 0.3357], ["O", "4b", 0.4657, 0.1975, 0.0676]], "relaxed_in": "r²SCAN", "starting_structure": "a calculated one from the Alexandria database"}, "values": {"lines_allowed_by_symmetry": 84, "strongest_line_cm-1": null, "strongest_line_percent_of_area": null, "strongest_line_efficiency_1e-9_per_cm_per_sr": null, "total_efficiency_1e-9_per_cm_per_sr": null, "lines": [{"frequency_cm-1": -63, "symmetry": "A″", "area_percent_of_strongest": null, "kinetic_energy_and_motion": "O 87%"}, {"frequency_cm-1": 25, "symmetry": "A″", "area_percent_of_strongest": null, "kinetic_energy_and_motion": "Ba 65%, O 33%"}, {"frequency_cm-1": 40, "symmetry": "A′", "area_percent_of_strongest": null, "kinetic_energy_and_motion": "Ba 64%, O 24%"}, {"frequency_cm-1": 52, "symmetry": "A′", "area_percent_of_strongest": null, "kinetic_energy_and_motion": "Ba 71%, Bi 20%"}, {"frequency_cm-1": 53, "symmetry": "A″", "area_percent_of_strongest": null, "kinetic_energy_and_motion": "Ba 86%"}, {"frequency_cm-1": 59, "symmetry": "A′", "area_percent_of_strongest": null, "kinetic_energy_and_motion": "Ba 79%"}, {"frequency_cm-1": 60, "symmetry": "A″", "area_percent_of_strongest": null, "kinetic_energy_and_motion": "Ba 70%, O 24%"}, {"frequency_cm-1": 62, "symmetry": "A″", "area_percent_of_strongest": null, "kinetic_energy_and_motion": "Ba 73%"}, {"frequency_cm-1": 62, "symmetry": "A′", "area_percent_of_strongest": null, "kinetic_energy_and_motion": "Ba 63%, Bi 23%"}, {"frequency_cm-1": 67, "symmetry": "A″", "area_percent_of_strongest": null, "kinetic_energy_and_motion": "Ba 81%"}, {"frequency_cm-1": 71, "symmetry": "A″", "area_percent_of_strongest": null, "kinetic_energy_and_motion": "Ba 42%, O 41%, Bi 17%"}, {"frequency_cm-1": 73, "symmetry": "A′", "area_percent_of_strongest": null, "kinetic_energy_and_motion": "Ba 56%, Bi 32%"}, {"frequency_cm-1": 76, "symmetry": "A′", "area_percent_of_strongest": null, "kinetic_energy_and_motion": "Ba 47%, Bi 35%, O 18%"}, {"frequency_cm-1": 79, "symmetry": "A′", "area_percent_of_strongest": null, "kinetic_energy_and_motion": "Bi 47%, Ba 45%"}, {"frequency_cm-1": 79, "symmetry": "A″", "area_percent_of_strongest": null, "kinetic_energy_and_motion": "Ba 76%, O 19%"}, {"frequency_cm-1": 82, "symmetry": "A′", "area_percent_of_strongest": null, "kinetic_energy_and_motion": "Bi 41%, Ba 34%, O 25%"}, {"frequency_cm-1": 83, "symmetry": "A″", "area_percent_of_strongest": null, "kinetic_energy_and_motion": "Ba 78%"}, {"frequency_cm-1": 87, "symmetry": "A″", "area_percent_of_strongest": null, "kinetic_energy_and_motion": "Ba 70%, Bi 19%"}, {"frequency_cm-1": 92, "symmetry": "A′", "area_percent_of_strongest": null, "kinetic_energy_and_motion": "Ba 69%, Bi 22%"}, {"frequency_cm-1": 94, "symmetry": "A″", "area_percent_of_strongest": null, "kinetic_energy_and_motion": "Ba 42%, Bi 36%, O 22%"}, {"frequency_cm-1": 94, "symmetry": "A′", "area_percent_of_strongest": null, "kinetic_energy_and_motion": "Ba 53%, Bi 33%"}, {"frequency_cm-1": 99, "symmetry": "A′", "area_percent_of_strongest": null, "kinetic_energy_and_motion": "Ba 55%, Bi 32%"}, {"frequency_cm-1": 100, "symmetry": "A″", "area_percent_of_strongest": null, "kinetic_energy_and_motion": "Ba 58%, O 28%"}, {"frequency_cm-1": 107, "symmetry": "A′", "area_percent_of_strongest": null, "kinetic_energy_and_motion": "Ba 56%, Bi 26%, O 18%"}, {"frequency_cm-1": 108, "symmetry": "A″", "area_percent_of_strongest": null, "kinetic_energy_and_motion": "Ba 76%"}, {"frequency_cm-1": 112, "symmetry": "A″", "area_percent_of_strongest": null, "kinetic_energy_and_motion": "Ba 61%, O 25%"}, {"frequency_cm-1": 116, "symmetry": "A′", "area_percent_of_strongest": null, "kinetic_energy_and_motion": "O 45%, Ba 40%, Bi 16%"}, {"frequency_cm-1": 119, "symmetry": "A″", "area_percent_of_strongest": null, "kinetic_energy_and_motion": "O 52%, Ba 44%"}, {"frequency_cm-1": 120, "symmetry": "A′", "area_percent_of_strongest": null, "kinetic_energy_and_motion": "Ba 48%, Bi 30%, O 22%"}, {"frequency_cm-1": 127, "symmetry": "A′", "area_percent_of_strongest": null, "kinetic_energy_and_motion": "Ba 45%, Bi 37%, O 19%"}, {"frequency_cm-1": 128, "symmetry": "A″", "area_percent_of_strongest": null, "kinetic_energy_and_motion": "O 64%, Ba 24%"}, {"frequency_cm-1": 134, "symmetry": "A′", "area_percent_of_strongest": null, "kinetic_energy_and_motion": "Ba 65%, Bi 20%"}, {"frequency_cm-1": 134, "symmetry": "A′", "area_percent_of_strongest": null, "kinetic_energy_and_motion": "Ba 41%, Bi 36%, O 23%"}, {"frequency_cm-1": 136, "symmetry": "A″", "area_percent_of_strongest": null, "kinetic_energy_and_motion": "O 63%, Bi 26%"}, {"frequency_cm-1": 143, "symmetry": "A″", "area_percent_of_strongest": null, "kinetic_energy_and_motion": "O 60%, Bi 30%"}, {"frequency_cm-1": 143, "symmetry": "A′", "area_percent_of_strongest": null, "kinetic_energy_and_motion": "Ba 48%, O 27%, Bi 25%"}, {"frequency_cm-1": 144, "symmetry": "A′", "area_percent_of_strongest": null, "kinetic_energy_and_motion": "Ba 61%, O 22%, Bi 17%"}, {"frequency_cm-1": 152, "symmetry": "A′", "area_percent_of_strongest": null, "kinetic_energy_and_motion": "Ba 77%"}, {"frequency_cm-1": 155, "symmetry": "A′", "area_percent_of_strongest": null, "kinetic_energy_and_motion": "O 56%, Ba 27%, Bi 17%"}, {"frequency_cm-1": 166, "symmetry": "A′", "area_percent_of_strongest": null, "kinetic_energy_and_motion": "O 91%"}, {"frequency_cm-1": 166, "symmetry": "A″", "area_percent_of_strongest": null, "kinetic_energy_and_motion": "O 41%, Ba 38%, Bi 21%"}, {"frequency_cm-1": 173, "symmetry": "A″", "area_percent_of_strongest": null, "kinetic_energy_and_motion": "O 80%"}, {"frequency_cm-1": 181, "symmetry": "A′", "area_percent_of_strongest": null, "kinetic_energy_and_motion": "O 87%"}, {"frequency_cm-1": 186, "symmetry": "A″", "area_percent_of_strongest": null, "kinetic_energy_and_motion": "O 80%"}, {"frequency_cm-1": 198, "symmetry": "A′", "area_percent_of_strongest": null, "kinetic_energy_and_motion": "O 87%"}, {"frequency_cm-1": 209, "symmetry": "A″", "area_percent_of_strongest": null, "kinetic_energy_and_motion": "O 95%"}, {"frequency_cm-1": 216, "symmetry": "A′", "area_percent_of_strongest": null, "kinetic_energy_and_motion": "O 85%"}, {"frequency_cm-1": 221, "symmetry": "A′", "area_percent_of_strongest": null, "kinetic_energy_and_motion": "O 89%"}, {"frequency_cm-1": 227, "symmetry": "A′", "area_percent_of_strongest": null, "kinetic_energy_and_motion": "O 81%, Bi 15%"}, {"frequency_cm-1": 238, "symmetry": "A″", "area_percent_of_strongest": null, "kinetic_energy_and_motion": "O 73%, Bi 26%"}, {"frequency_cm-1": 245, "symmetry": "A″", "area_percent_of_strongest": null, "kinetic_energy_and_motion": "O 93%"}, {"frequency_cm-1": 247, "symmetry": "A′", "area_percent_of_strongest": null, "kinetic_energy_and_motion": "O 79%, Bi 20%"}, {"frequency_cm-1": 250, "symmetry": "A′", "area_percent_of_strongest": null, "kinetic_energy_and_motion": "O 74%, Bi 24%"}, {"frequency_cm-1": 261, "symmetry": "A″", "area_percent_of_strongest": null, "kinetic_energy_and_motion": "O 84%"}, {"frequency_cm-1": 262, "symmetry": "A′", "area_percent_of_strongest": null, "kinetic_energy_and_motion": "O 73%, Bi 23%"}, {"frequency_cm-1": 267, "symmetry": "A′", "area_percent_of_strongest": null, "kinetic_energy_and_motion": "O 83%"}, {"frequency_cm-1": 277, "symmetry": "A″", "area_percent_of_strongest": null, "kinetic_energy_and_motion": "O 97%"}, {"frequency_cm-1": 281, "symmetry": "A′", "area_percent_of_strongest": null, "kinetic_energy_and_motion": "O 87%"}, {"frequency_cm-1": 292, "symmetry": "A″", "area_percent_of_strongest": null, "kinetic_energy_and_motion": "O 91%"}, {"frequency_cm-1": 298, "symmetry": "A′", "area_percent_of_strongest": null, "kinetic_energy_and_motion": "O 90%"}, {"frequency_cm-1": 300, "symmetry": "A″", "area_percent_of_strongest": null, "kinetic_energy_and_motion": "O 99%"}, {"frequency_cm-1": 325, "symmetry": "A′", "area_percent_of_strongest": null, "kinetic_energy_and_motion": "O 97%"}, {"frequency_cm-1": 325, "symmetry": "A″", "area_percent_of_strongest": null, "kinetic_energy_and_motion": "O 100%"}, {"frequency_cm-1": 352, "symmetry": "A′", "area_percent_of_strongest": null, "kinetic_energy_and_motion": "O 99%; stretches Bi–O"}, {"frequency_cm-1": 356, "symmetry": "A′", "area_percent_of_strongest": null, "kinetic_energy_and_motion": "O 96%"}, {"frequency_cm-1": 356, "symmetry": "A″", "area_percent_of_strongest": null, "kinetic_energy_and_motion": "O 95%"}, {"frequency_cm-1": 363, "symmetry": "A″", "area_percent_of_strongest": null, "kinetic_energy_and_motion": "O 91%"}, {"frequency_cm-1": 370, "symmetry": "A′", "area_percent_of_strongest": null, "kinetic_energy_and_motion": "O 96%"}, {"frequency_cm-1": 441, "symmetry": "A′", "area_percent_of_strongest": null, "kinetic_energy_and_motion": "O 98%; stretches Bi–O"}, {"frequency_cm-1": 445, "symmetry": "A″", "area_percent_of_strongest": null, "kinetic_energy_and_motion": "O 98%; stretches Bi–O"}, {"frequency_cm-1": 449, "symmetry": "A′", "area_percent_of_strongest": null, "kinetic_energy_and_motion": "O 99%; stretches Bi–O"}, {"frequency_cm-1": 460, "symmetry": "A′", "area_percent_of_strongest": null, "kinetic_energy_and_motion": "O 99%; stretches Bi–O"}, {"frequency_cm-1": 485, "symmetry": "A′", "area_percent_of_strongest": null, "kinetic_energy_and_motion": "O 95%; stretches Bi–O"}, {"frequency_cm-1": 500, "symmetry": "A′", "area_percent_of_strongest": null, "kinetic_energy_and_motion": "O 97%; stretches Bi–O"}, {"frequency_cm-1": 510, "symmetry": "A′", "area_percent_of_strongest": null, "kinetic_energy_and_motion": "O 97%; stretches Bi–O"}, {"frequency_cm-1": 523, "symmetry": "A′", "area_percent_of_strongest": null, "kinetic_energy_and_motion": "O 97%; stretches Bi–O"}, {"frequency_cm-1": 531, "symmetry": "A′", "area_percent_of_strongest": null, "kinetic_energy_and_motion": "O 95%; stretches Bi–O"}, {"frequency_cm-1": 540, "symmetry": "A″", "area_percent_of_strongest": null, "kinetic_energy_and_motion": "O 92%; stretches Bi–O"}, {"frequency_cm-1": 551, "symmetry": "A′", "area_percent_of_strongest": null, "kinetic_energy_and_motion": "O 97%; stretches Bi–O"}, {"frequency_cm-1": 574, "symmetry": "A″", "area_percent_of_strongest": null, "kinetic_energy_and_motion": "O 93%; stretches Bi–O"}, {"frequency_cm-1": 578, "symmetry": "A′", "area_percent_of_strongest": null, "kinetic_energy_and_motion": "O 98%; stretches Bi–O"}, {"frequency_cm-1": 592, "symmetry": "A′", "area_percent_of_strongest": null, "kinetic_energy_and_motion": "O 97%; stretches Bi–O"}, {"frequency_cm-1": 595, "symmetry": "A′", "area_percent_of_strongest": null, "kinetic_energy_and_motion": "O 98%; stretches Bi–O"}, {"frequency_cm-1": 625, "symmetry": "A′", "area_percent_of_strongest": null, "kinetic_energy_and_motion": "O 99%; stretches Bi–O"}], "optical_modes_by_where_symmetry_allows_them": {"Raman and infrared": "50A′ + 34A″"}, "mean_electronic_permittivity": 4.99}, "ground_state": {"method": "r²SCAN", "program": "dft", "energy_above_hull_meV_per_atom": 10, "magnetic_order": "none"}, "notes_on_the_results": {"notes": ["Its lines under 50 cm⁻¹ aren't counted among the strongest, in the shares or in the efficiencies. They lie close to the laser's own line, and their areas go nearly as the inverse square of an unsure frequency. As calculated, and in percent of the strongest line above 50 cm⁻¹, those areas are under 1 at 25 and 4 at 40 cm⁻¹.", "By the unsettled areas, the line of largest area above 50 cm⁻¹, at 551 cm⁻¹ and of symmetry A′, has an efficiency of 8516 × 10⁻⁹ per cm and steradian, and 23% of the area of all the transverse lines above 50 cm⁻¹. Together, they have 36265 × 10⁻⁹ per cm and steradian.", "No strongest line or area counts as a value, since the structure is unstable as calculated.", "In the vibration at 551 cm⁻¹, with the largest move of an atom taken as 0.1 Å, the first-order changes of length include −0.03 to +0.11 Å for Bi–O (2.05 to 2.45 Å long, and changing most at 2.05) and −0.07 to +0.02 Å for Ba–O (2.47 to 2.96 Å long, and changing most at 2.53).", "For the three strongest lines above 50 cm⁻¹ by the unsettled areas, the sites with at least 15% of the kinetic energy are: O7 (49%) and O5 (23%) in the A′ line at 551 cm⁻¹; O8 (38%) and O6 (37%) in the A′ line at 441 cm⁻¹; O14 (90%) in the A″ line at 540 cm⁻¹. An element's sites are numbered in the structure's order.", "With a least direct gap of only 1.31 eV in r²SCAN, the Raman strengths are rough, and in our test a gap of 1.2 eV gave ZnO the wrong strongest line. They grow fast as a gap narrows, so any error in the gap shows in them, and a laser of 2.33 eV that is near the real gap, or above it, gives other strengths, by resonance.", "An imaginary frequency means that in r²SCAN the crystal would distort along that vibration. Moving the atoms along the vibration at 63i cm⁻¹ would lower the space group to P1."]}, "run_times": {"this_property": ["r²SCAN DFPT Γ-point phonons, permittivity and Born charges with their ground state (29 atoms, 48 k-points, further k-points of its own for the field's response): 10 min on 16 vCPUs (Intel Xeon).", "r²SCAN DFPT Raman tensors and χ⁽²⁾ with their ground state (29 atoms, 36 k-points, 96-point k-mesh for the density and further k-points of its own for the field's response): 15 min on 16 vCPUs (Intel Xeon).", "Together these used 6.8 vCPU-hours."]}}